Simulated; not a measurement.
{"formula": "C16H18Cl2N4", "space_group": "P-1", "property": "Bader charges", "method": {"name": "r²SCAN+rVV10, with Bader's analysis of the density", "program": "our DFT code", "known_error": "In our tests on over 100 crystals, our DFT code's and VASP's mean charges of an element differed by 0.01 e in the median, and by about 0.3 e at most, in perchlorates, where our DFT code's match a calculation with all the electrons."}, "notes": ["Sites are numbered by element in the order of the structure's list, and are given only where an element's atoms differ by 0.05 e or more.", "A Bader charge is not an oxidation state: in a salt it's usually smaller, and in an alloy it also counts how the atoms share the space.", "Our own script averages the atoms' charges, and gives any maximum of the density on a bond between two like atoms of a non-metal or metalloid to those atoms.", "The remaining notes are on the crystal's structure and ground state.", "In a crystal of molecules, the gap in r²SCAN+rVV10 was typically 35 to 45% narrower than by G₀W₀ in our tests."], "values": {"mean_charges_e": {"C": 0.28, "H": 0.04, "N": -1.19, "Cl": -0.24}, "charges_of_unlike_sites_e": {"C1": 0.36, "C2": 0.35, "C3": 0.35, "C4": -0.01, "C5": 0.53, "C6": -0.03, "C7": 0.7, "C8": 0.02, "H1": -0.02, "H2": -0.01, "H3": 0.06, "H4": 0.08, "H5": 0.03, "H6": -0.01, "H7": 0.09, "H8": 0.02, "H9": 0.12, "N1": -1.07, "N2": -1.31}, "mean_basin_volumes_Å3": {"C": 9.0, "H": 6.6, "N": 13.5, "Cl": 28.9}}, "structure": {"cell": {"a": 5.711, "b": 6.075, "c": 11.958, "alpha": 78.42, "beta": 85.33, "gamma": 68.93}, "sites": [["C", "2i", 0.0184, 0.2127, 0.1856], ["C", "2i", 0.2046, 0.7987, 0.9757], ["C", "2i", 0.2229, 0.9575, 0.0547], ["C", "2i", 0.2133, 0.6626, 0.7509], ["C", "2i", 0.2603, 0.43, 0.7349], ["C", "2i", 0.3849, 0.7718, 0.7033], ["C", "2i", 0.3819, 0.5851, 0.3655], ["C", "2i", 0.4077, 0.3529, 0.3563], ["H", "2i", 0.1575, 0.6459, 0.026], ["H", "2i", 0.091, 0.3499, 0.1364], ["H", "2i", 0.1649, 0.0954, 0.2465], ["H", "2i", 0.1342, 0.3346, 0.7708], ["H", "2i", 0.364, 0.8537, 0.1197], ["H", "2i", 0.2845, 0.1011, 0.0041], ["H", "2i", 0.2717, 0.2736, 0.3951], ["H", "2i", 0.3869, 0.7251, 0.9345], ["H", "2i", 0.3587, 0.9533, 0.7121], ["N", "2i", 0.0162, 0.9364, 0.8887], ["N", "2i", 0.4595, 0.3069, 0.6774], ["Cl", "2i", 0.1205, 0.7531, 0.4368]], "relaxed_in": "r²SCAN+rVV10", "starting_structure": "a measured one from the Crystallography Open Database"}, "ground_state": {"method": "r²SCAN+rVV10", "program": "our DFT code", "energy_above_hull_meV_per_atom": 263, "magnetic_order": "none"}, "notes_on_the_results": {"notes": ["The remaining notes are on the crystal's structure and ground state.", "Its volume ends 8% smaller than in the measured structure from which it began. The calculation leaves out thermal and zero-point expansion."]}, "run_times": {"this_property": ["Our DFT code, r²SCAN+rVV10 single point with Bader charges (40 atoms, 120 k-points): 23 s on 16 vCPUs (AMD EPYC)."]}}